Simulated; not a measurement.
{"property": "migration barrier of a dopant or an impurity", "host": "InGaZnO4", "host_structure": "ordered crystalline", "guest": "Fe", "defect": "interstitial Fe", "charge": 2, "unpaired_electrons": 4, "choice_of_charge": "A rough first look in r²SCAN tried the charges +3, +2, +1 and 0, and set aside 0, for which it had no lowest form that held its carriers. This one was taken as the lowest of the rest over part of the gap. It needn't be the stable one at a given Fermi level.", "definition": "The highest point of the lowest path that was found on which the guest can travel without end in at least one direction, counted from the defect's lowest form (a form is a relaxed local minimum), at a fixed charge and spin. As for diffusion in equilibrium, the path needn't pass through that form, though a guest that starts there has to get out of it first. The guest may take a host atom's site while that atom stays beside it (within 3.3 Å for the lowest form, unless the path has a lower one, and about 4.6 Å on the way, or 0.3 Å more in the larger cell). It leaves out the energy to form the defect, and any trapping at others.", "method": "Plane-wave PAW DFT in our DFT code, on the host's r²SCAN lattice, with the supercell fixed and all atoms free. Forms were relaxed from many starts and joined by climbing-image elastic bands, in r²SCAN at 420 eV, in 84 sites with one mean-value k-point. The search then went on from its low forms and hops in 252 sites with one mean-value k-point. In all it took 142 relaxations and 114 bands in r²SCAN. r²SCAN's barrier is from single points on the deciding structures, at 520 eV with 2×2×2 k-points. HSE06's adds to each of those the change from r²SCAN to HSE06 in the 84-site cell, where both relaxed the forms and the bands. HSE06 had no search of its own. The number of unpaired electrons was held, and a path on which it changes could be lower. A charged cell has a uniform background, and no correction, which would nearly cancel in a barrier. There is no zero-point, thermal, spin–orbit or added dispersion term.", "known_errors": "Against measured barriers of interstitials, r²SCAN missed 13 in covalent semiconductors, mostly silicon, by 0.11 eV on average (at worst 0.75 too low); 5 of H, Li and He in TiO₂, SnO₂ and In₂O₃ by 0.42 eV on average (at worst 1.15 too low); and 10 loosely measured ones, most in nitrides, by 0.43 eV on average (at worst 1.15 too low). HSE06 did about as well. None was of a halogen or in HfO₂, ZrO₂ or Al₂O₃, and a measured barrier can include trapping or be along a harder direction. The search can miss a lower form or path. A second one, with other random starts and twice the effort, moved 3 of 97 barriers by over 0.1 eV. VASP, on the same structures, came within 0.02 eV of 18 r²SCAN barriers of closed-shell defects in hosts with a gap, on average, and 0.11 at worst.", "migration_barrier_eV": {"r2SCAN": 0.64, "HSE06": 0.39}, "r2SCAN_barrier_is_for_travel": "along [0 1 0]", "directions": {"about": "These are r²SCAN's as relaxed, and those by extent count from form A. Directions and planes are in the conventional cell, and stand for their equivalents, which together may span more dimensions than one path does. All but the lowest had a lighter search, and so are upper bounds.", "r2SCAN_barriers_by_extent_of_travel_eV": {"along [0 1 0]": 0.64, "within the (0 0 1) plane": 0.77, "in all three dimensions": 3.56}}, "path": {"about": "Structures and energies here are r²SCAN's as relaxed, before the final single points, and energies count from form A. A letter stands for all of a form's copies by symmetry, and a hop may be taken either way. Up to five of the lowest forms are listed, with those on the path. Other atoms than those named may lie well off their sites.", "forms": {"A": {"r2SCAN_energy_eV": 0.0, "is": "Fe between the sites. Nearest to the guest are 4 O at 1.86 to 2.09 Å."}, "B": {"r2SCAN_energy_eV": 0.11, "is": "Fe between the sites. Nearest to the guest are 4 O at 1.85 to 2.15 Å."}, "C": {"r2SCAN_energy_eV": 0.17, "is": "Fe between the sites. Nearest to the guest are 3 O at 1.84 to 2.00 Å."}, "D": {"r2SCAN_energy_eV": 0.17, "is": "Fe between the sites. Nearest to the guest are 4 O at 1.84 to 2.04 Å."}, "E": {"r2SCAN_energy_eV": 0.21, "is": "Fe on a site of Zn, with a displaced Zn atom 2.6 Å from it. Nearest to the guest are 2 O at 1.91 to 1.93 Å and 3 O at 2.15 to 2.16 Å."}}, "hops": [{"hop": 1, "between": ["A", "B"], "largest_moves": "Fe by 0.6 Å", "r2SCAN_energies_along_it_eV": [0.0, 0.02, 0.08, 0.11, 0.11]}, {"hop": 2, "between": ["B", "B"], "largest_moves": "Fe by 2.6 Å, In by 1.0 Å and In by 1.0 Å", "r2SCAN_energies_along_it_eV": [0.11, 0.17, 0.2, 0.54, 0.64, 0.47, 0.17, 0.11], "is_the_highest": true, "its_moments_or_occupations_change_on_the_way": true}], "a_sequence_of_hops_that_repeats": [1, 2, 1], "at_the_highest_saddle": "Nearest to the guest are 3 O at 1.98 to 2.01 Å and 2 O at 2.24 Å."}, "r2SCAN_as_relaxed_by_sites_in_the_supercell_eV": {"84": 0.64, "252": 0.64, "84, for the larger cell's form and saddle": 0.7}, "structures": {"about": "The cells are the host's r²SCAN ones. The atoms are those within 4.5 Å of the guest, in Å from it, as r²SCAN relaxed them. The saddle needn't lie beside the lowest form.", "space_group": "P2/m (10)", "conventional_cell_ang": [[5.758, 0.0, 0.0], [0.0, 3.296, 0.0], [-2.003, 0.0, 8.598]], "supercell_ang": [[7.76, 9.887, -8.598], [7.76, -9.887, -8.598], [-9.513, 9.887, -8.598]], "lowest_form": ["Fe 0.00 0.00 0.00", "O -0.76 1.68 0.29", "O -0.76 -1.68 0.29", "O 0.37 0.00 -1.95", "O 2.08 0.00 0.18", "In 0.30 0.00 2.43", "Zn -0.76 -1.77 -1.83", "Zn -0.76 1.77 -1.83", "Ga 2.27 0.00 -1.80", "O -1.82 0.00 2.57", "O 1.29 -1.81 2.51", "O 1.29 1.81 2.51", "In -2.67 -1.66 1.37", "In -2.67 1.66 1.37", "O -3.57 0.00 0.24", "In 0.25 -3.32 1.37", "In 0.25 3.32 1.37", "O -2.70 1.65 -1.91", "O -2.70 -1.65 -1.91", "In 3.11 -1.65 1.33", "In 3.11 1.65 1.33", "O 0.34 3.34 -2.02", "O 0.34 -3.34 -2.02", "O 2.15 -3.28 0.23", "O 2.15 3.28 0.23", "Ga -3.60 0.00 -1.70", "O 3.12 -1.67 -1.91", "O 3.12 1.67 -1.92", "Ga 0.33 0.00 -4.24", "O -0.58 -1.64 -3.95", "O -0.58 1.64 -3.95", "Ga 2.19 -3.30 -1.71", "Ga 2.19 3.30 -1.71", "O 2.16 0.00 -3.85", "O -1.67 -3.25 2.49", "O -1.67 3.25 2.49"], "highest_saddle": ["Fe 0.00 0.00 0.00", "O -1.04 -1.56 -0.65", "O -1.03 1.56 -0.65", "O 1.84 0.00 -0.80", "O 0.76 -1.55 1.43", "O 0.76 1.55 1.43", "Zn 2.01 0.00 1.48", "O -1.97 0.00 1.53", "Ga -1.12 -1.72 1.50", "Ga -1.12 1.72 1.50", "In 0.96 -1.70 -2.02", "In 0.96 1.70 -2.02", "O -0.08 0.00 -2.87", "In -2.06 0.00 -2.00", "O 1.86 -3.26 -0.83", "O 1.86 3.26 -0.83", "Zn 1.80 -3.24 1.15", "Zn 1.80 3.24 1.15", "O -3.87 0.00 -0.82", "O 1.73 0.00 3.57", "O -1.00 -1.66 3.48", "O -1.00 1.66 3.48", "Zn -3.94 0.00 1.16", "O -1.99 -3.33 1.50", "O -1.99 3.33 1.50", "O 3.89 0.00 1.48", "In 3.81 0.00 -1.76", "In -1.99 -3.30 -1.77", "In -1.99 3.30 -1.77", "Ga 0.83 -1.64 3.92", "Ga 0.83 1.64 3.92", "O -0.12 -3.32 -2.82", "O -0.12 3.32 -2.82", "Zn -2.07 0.00 3.91", "O 2.89 -1.63 -2.94", "O 2.89 1.63 -2.94"]}, "warnings_in_any_run_including_those_set_aside": {"cutoff_below_recommended": "The cutoff of 420 eV is below the recommended 500 eV.", "changed_orbitals": "An atom's p, d or f electrons moved to other orbitals or atoms between two SCF runs.", "changed_spin": "The magnetic moment of an atom or the cell changed by 0.6 Bohr magnetons between two SCF runs.", "neb_electronic_states": "The barrier may be based on energies from two different electronic states.", "neb_end_point": "The last end point has a residual force of 0.316 eV/Å, so the barrier from this end point is underestimated.", "barrier_in_doubt": "The path is highest at an end point, so it has no barrier, to the accuracy of force_tolerance."}, "run_times": ["a first look at one charge, with several r²SCAN relaxations side by side, in our DFT code (85 atoms): 788 s on 16 vCPUs (AMD EPYC).", "a stretch of the search, which is many r²SCAN relaxations and elastic bands, in our DFT code, 5 runs (85 atoms): 5,943 to 7,103 s each on 16 vCPUs (AMD EPYC).", "r²SCAN single point, in our DFT code, 4 runs (85 atoms): 20 to 50 s each on 16 vCPUs (AMD EPYC).", "a stretch of the search, which is many r²SCAN relaxations and elastic bands, in our DFT code, 4 runs (253 atoms): 4,822 to 7,344 s each on 32 vCPUs (AMD EPYC).", "r²SCAN single point, at the higher cutoff and on the finer mesh, in our DFT code, 6 runs (253 atoms): 662 to 874 s each on 16 vCPUs (AMD EPYC).", "relaxations in r²SCAN and then in HSE06, in our DFT code, 3 runs (85 atoms): 210 to 261 s each on 16 vCPUs (AMD EPYC).", "elastic bands in r²SCAN and then in HSE06, with their ends' relaxations, in our DFT code, 3 runs (85 atoms): 1,889 to 3,430 s each on 16 vCPUs (AMD EPYC).", "HSE06 single point, in our DFT code (85 atoms): 272 s on 16 vCPUs (AMD EPYC)."]}